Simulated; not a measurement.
{"formula": "Cu2OF2", "space_group": "Fddd", "property": "a calculation that gave no result", "of": {"calculation": "magnetocrystalline anisotropy", "settings": {"functional": "r2SCAN", "self-consistent": false}}, "method": {"name": "magnetocrystalline anisotropy, for the crystal as relaxed in r²SCAN+U (U = 3 eV on Cu)", "program": "dft"}, "notes": ["The remaining notes are on the crystal's structure and ground state.", "In our tests on five chlorides and bromides, the gap in r²SCAN with a U was up to 1.5 eV too narrow. We have tested no fluoride, whose gap may be several eV too narrow.", "r²SCAN+U can choose the wrong magnetic order, or give one to a crystal that really has none.", "With a U, an order of the d orbitals can distort a crystal far more than it really does."], "caution": "The crystal's structure or ground state is in some doubt; see the notes after the results.", "structure": {"origin_choice": 2, "cell": {"a": 5.976, "b": 9.576, "c": 10.151}, "sites": [["Cu", "16c", 0, 0, 0], ["O", "8a", 0.125, 0.125, 0.125], ["F", "16g", 0.125, 0.125, 0.3807]], "relaxed_in": "r²SCAN+U (U = 3 eV on Cu)", "starting_structure": "a calculated one from the Materials Project"}, "ground_state": {"method": "r²SCAN+U", "program": "dft", "energy_above_hull_meV_per_atom": 70, "magnetic_order": "antiferromagnetic"}, "notes_on_the_results": {"notes": ["The anisotropy is not settled, since the spins' response to spin–orbit coupling could not be solved in second variation. Self-consistent runs, which don't need that response, weren't made.", "The remaining notes are on the crystal's structure and ground state.", "The crystal's relaxation began in space group I4_1/amd with 10 atoms in the primitive cell, and didn't keep that symmetry.", "The crystal lies 70 meV per atom above another structure of this formula, one from our own calculations in space group C2/c.", "Against the structure on which the magnetic orders were first compared, the lowest one's relaxation strains the crystal by up to 28.9%."]}, "run_times": {"this_calculation": ["r²SCAN single point with force-theorem magnetic anisotropy, stopped by an error (20 atoms, 32 k-points, spin-polarised): 73 s on 16 vCPUs (Intel Xeon).", "r²SCAN single point (20 atoms, 32 k-points, spin-polarised): 2.3 min on 4 vCPUs (Intel Xeon).", "pymatgen, Ewald sums of magnetic dipoles: 1 s on 4 vCPUs (AMD EPYC).", "Together these used 29 vCPU-minutes."]}}